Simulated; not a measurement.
{"formula": "YMg30CrO32", "space_group": "P4/mmm", "property": "Bader charges", "method": {"name": "r²SCAN+U (U = 1 eV on Cr), with Bader's analysis of the density", "program": "our DFT code", "known_error": "In our tests on over 100 crystals, our DFT code's and VASP's mean charges of an element differed by 0.01 e in the median, and by about 0.3 e at most, in perchlorates, where our DFT code's match a calculation with all the electrons."}, "notes": ["Sites are numbered by element in the order of the structure's list, and are given only where an element's atoms differ by 0.05 e or more.", "A Bader charge is not an oxidation state: in a salt it's usually smaller, and in an alloy it also counts how the atoms share the space.", "Our own script averages the atoms' charges, and gives any maximum of the density on a bond between two like atoms of a non-metal or metalloid to those atoms.", "Electrons between the atoms, as in an electride, count as an atom's unless the density has a maximum there.", "The remaining notes are on the crystal's structure and ground state.", "r²SCAN+U can choose the wrong magnetic order, or give one to a crystal that really has none."], "caution": "The crystal's structure or ground state is in some doubt; see the notes after the results.", "structure": {"cell": {"a": 8.507, "c": 8.506}, "sites": [["Y", "1a", 0, 0, 0], ["Mg", "1b", 0, 0, 0.5], ["Mg", "1d", 0.5, 0.5, 0.5], ["Mg", "2e", 0, 0.5, 0.5], ["Mg", "2f", 0, 0.5, 0], ["Mg", "4j", 0.258, 0.258, 0], ["Mg", "4k", 0.2516, 0.2516, 0.5], ["Mg", "8s", 0.2573, 0, 0.256], ["Mg", "8t", 0.2522, 0.5, 0.2502], ["Cr", "1c", 0.5, 0.5, 0], ["O", "2g", 0, 0, 0.2596], ["O", "2h", 0.5, 0.5, 0.2674], ["O", "4i", 0, 0.5, 0.2543], ["O", "4l", 0.2576, 0, 0], ["O", "4m", 0.2502, 0, 0.5], ["O", "4n", 0.2344, 0.5, 0], ["O", "4o", 0.2472, 0.5, 0.5], ["O", "8r", 0.2494, 0.2494, 0.2497]], "relaxed_in": "r²SCAN+U (U = 1 eV on Cr)", "starting_structure": "a calculated one from the Materials Project"}, "values": {"mean_charges_e": {"Y": 2.12, "Mg": 1.74, "Cr": 0.89, "O": -1.73}, "charges_of_unlike_sites_e": {"O1": -1.68, "O2": -1.73, "O3": -1.74, "O4": -1.67, "O5": -1.74, "O6": -1.73, "O7": -1.74, "O8": -1.75}, "mean_basin_volumes_Å3": {"Y": 11.0, "Mg": 4.5, "Cr": 11.2, "O": 14.3}}, "ground_state": {"method": "r²SCAN+U", "program": "our DFT code", "energy_above_hull_meV_per_atom": 81, "magnetic_order": "ferromagnetic", "kind_of_order_is_decided_in_this_method": false}, "notes_on_the_results": {"notes": ["The remaining notes are on the crystal's structure and ground state.", "The lowest calculated mixture of competing phases rests on the fitted energy of Cr, with which that metal's compounds are usually off by 0.1 eV for each of its atoms, and seldom by over 0.3. Alloys and other metal-rich compounds of Cr are left out in r²SCAN+U, and one of them might lower the mixture.", "The magnetic order is undecided, since the lowest states are too close to rank with confidence. The spins lie 8.5 Å or more apart and hardly couple, so they would be paramagnetic at all but the lowest temperatures.", "The ground state's Fermi level lies about 0.3 eV above a gap of about 1.3 eV, with 2 electrons between them for every 64 atoms.", "The crystal comes out as a metal with its U, which suits insulators: a U favours moments, and an order of charges or orbitals that would open a gap can be missed."]}, "run_times": {"this_property": ["Our DFT code, r²SCAN+U single point with Bader charges (64 atoms, 288 k-points, spin-polarised): 6.3 min on 16 vCPUs (Intel Xeon)."]}}